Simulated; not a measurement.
{"formula": "MnRh6Zn5", "space_group": "Cmmm", "property": "altermagnetism and spin splitting", "method": {"name": "r²SCAN", "program": "dft", "known_error": "Its classing of a given order agreed with a second analysis for all 137 antiferromagnets in our tests, so it is as sure as the calculated order and structure."}, "notes": ["The remaining notes are on the crystal's structure and ground state.", "r²SCAN can give a metal moments that are too large, or that the real one lacks, and can choose the wrong order."], "values": {"is_altermagnet": false, "largest_spin_moment_within_a_sphere_μB": 3.62}, "structure": {"cell": {"a": 4.23, "b": 12.673, "c": 5.976}, "sites": [["Mn", "2a", 0, 0, 0], ["Rh", "4l", 0, 0.5, 0.251], ["Rh", "8n", 0, 0.1664, 0.25], ["Zn", "2d", 0, 0, 0.5], ["Zn", "4i", 0, 0.334, 0], ["Zn", "4j", 0, 0.3334, 0.5]], "relaxed_in": "r²SCAN", "starting_structure": "a calculated one from the Alexandria database"}, "ground_state": {"method": "r²SCAN", "program": "dft", "energy_above_hull_meV_per_atom": 0, "magnetic_order": "antiferromagnetic"}, "notes_on_the_results": {"notes": ["In the calculated order, spins are parallel out to 4.23 Å, and opposed in all of the Mn–Mn pairs at 5.98 Å and in all at 6.68 Å. The real crystal's pattern can be another.", "It isn't an altermagnet, since a translation takes one spin's atoms to the other's, which makes the two spins' bands the same at every k-point. None of the orders that were searched is one."]}}